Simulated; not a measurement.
{"formula": "Eu2Pt2In", "space_group": "C2/c", "property": "orbital make-up of the electronic states", "method": {"name": "r²SCAN, with Löwdin's projections of the states", "program": "our DFT code", "known_error": "In our tests on 61 crystals, our DFT code and VASP agreed within 0.05 eV on a centre and 1 point on a share nine times in ten, but another choice of orbitals often changes a share by 10 to 60% of itself, and typically moves a centre by 0.1 eV, or by 0.3 for an early metal's d and 0.7 for a metal's p."}, "notes": ["Our DFT code projects the states on free atoms' orbitals, made orthogonal by Löwdin's method, and our own script averages over energy, so counts and shares are approximate.", "A shell's centre is the mean energy of the middle 80% of its filled states, over all its element's atoms, and its marks are the means around their 10% and 90% points. Its count includes its share of the bonds, so a formally empty shell has one too.", "Energies are from the Fermi level, and states are counted down to −12 eV, or −17 for Eu 5d, In 5s and In 5p. A shell may have gaps between its marks, so its centre is a mean and needn't be a level. Weight in a distant band can pull a mark far out, and the centre too.", "Densities of states are of both spins, and are converged to about 5%, except beside narrow peaks and in dips. Those at the Fermi level are averaged over about 0.1 eV, so beside a steep edge they take in its tail.", "The rest of the states lies in shells that aren't named, such as most elements' outer s, or in no orbital, as between the atoms. Most metals' empty p shells aren't projected on, so their neighbours' counts and shares take in part of that weight.", "The d shell of Eu is wide enough to take in part of the neighbours' states, so its weight in the filled states and at the Fermi level can be too high.", "These states are calculated without spin–orbit coupling, which would split Eu 4f, In 5p and Pt 5d.", "The remaining notes are on the crystal's structure and ground state.", "r²SCAN puts Eu's filled 4f levels too high, which narrows the gap of a compound of divalent Eu or closes it, and its volume can be 5% too small.", "r²SCAN can choose the wrong magnetic order in a metal."], "caution": "The crystal's structure or ground state is in some doubt; see the notes after the results.", "values": {"filled_shells": {"Eu 5d": {"electrons_per_atom": 1.6, "centre_eV": -2.88, "lower_mark_eV": -5.9, "upper_mark_eV": -0.4}, "Eu 4f": {"electrons_per_atom": 6.8, "centre_eV": -0.34, "lower_mark_eV": -0.5, "upper_mark_eV": -0.2}, "Pt 5d": {"electrons_per_atom": 9.0, "centre_eV": -3.25, "lower_mark_eV": -4.4, "upper_mark_eV": -1.9}, "In 5s": {"electrons_per_atom": 1.1, "centre_eV": -6.0, "lower_mark_eV": -7.6, "upper_mark_eV": -1.7}, "In 5p": {"electrons_per_atom": 2.1, "centre_eV": -2.61, "lower_mark_eV": -5.0, "upper_mark_eV": -0.4}}, "states_at_the_fermi_level_per_eV_per_atom": 0.65, "mean_states_per_eV_per_atom_in_ranges_from_the_fermi_level": {"−1.5 to 0 eV": 2.19, "−0.3 to 0 eV": 3.35, "0 to 0.3 eV": 0.53, "0 to 1.5 eV": 0.64}, "shares_at_the_fermi_level_percent": {"Eu 4f": 41, "Eu 5d": 22, "In 5p": 16, "Pt 5d": 11, "In 5s": 1, "the rest": 8}, "states_at_the_fermi_level_per_eV_per_atom_of_its_element": {"Eu 5d": 0.36, "Eu 4f": 0.66, "Pt 5d": 0.18, "In 5s": 0.039, "In 5p": 0.51}}, "structure": {"cell": {"a": 10.222, "b": 5.823, "c": 8.254, "beta": 104.33}, "sites": [["Eu", "8f", 0.1476, 0.148, 0.148], ["Pt", "8f", 0.1371, 0.3626, 0.5016], ["In", "4e", 0, 0.6507, 0.25]], "relaxed_in": "r²SCAN", "starting_structure": "a calculated one from the Materials Project"}, "ground_state": {"method": "r²SCAN", "program": "our DFT code", "energy_above_hull_meV_per_atom": 0, "magnetic_order": "ferromagnetic"}, "notes_on_the_results": {"notes": ["Within 1.5 eV of the Fermi level the density of states, per eV and atom and averaged over about 0.1 eV, is highest (9.92) at −0.35 eV. It stays above half of that from −0.47 to −0.23 eV. Within 1.5 eV of the Fermi level it is lowest (0.35) at −1.30 eV.", "The remaining notes are on the crystal's structure and ground state.", "Learned potentials relaxed some other structures of this formula and put them higher, and DFT didn't calculate them, so one may still be lower.", "Spin–orbit coupling takes the ground state's density of states at the Fermi level from 0.65 to 1.02 per eV per atom. So large a change may come from a sharp peak, and is then unreliable."]}, "run_times": {"this_property": ["Our DFT code, r²SCAN single point with density of states (10 atoms, 245 k-points, 1,521-point k-mesh for the density of states, spin-polarised): 2.0 min on 16 vCPUs (AMD EPYC)."]}}